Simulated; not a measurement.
{"material": "amorphous Ga₀.₆Ta₀.₄O₁.₉ on Si", "family": "amorphous insulators on silicon, germanium and other cubic channels", "design": {"channel": "Si", "host": "Ga", "guest": "Ta", "share": 0.4, "nitrogen": 0}, "what": "one periodic stack of amorphous Ga₀.₆Ta₀.₄O₁.₉ and Si(001), with two interfaces", "formula": "Ga24Ta16O92Si88", "method": "A stack is periodic, with two abrupt interfaces on Si(001), and has no native oxide, interlayer, hydrogen or fixed charge. The insulator has just enough extra anions to take the electrons of the faces' cut bonds. The insulator was melted and quenched between the faces by the learned potential PET-MAD, with every mass set to 25 u, under restraints that keep the channel whole, its back bonds free of anions, the anions apart and the film unpolarised. Then r²SCAN relaxed it for up to about eight steps at one k-point, with the channel's inner planes held, and lined up the two sides by the potentials at their atoms. The insulator's edges are medians over 6 cells of the glass alone, which PET-MAD quenched and r²SCAN relaxed. They are from PBE0 with 1/ε∞ of exact exchange, in one snapshot of PET-MAD's zero-point and 300 K vibrations. The channel's edges are HSE06's at r²SCAN's lattice, with the valence edge raised as spin–orbit coupling raises r²SCAN's. The code is our DFT code, but for the channel's lattice and spin–orbit shift and the glass's ε∞, which are VASP's.", "check_against_measurements": {"summary": "This method failed its check, against internal photoemission from one group on 12 channels and photoemission from seven groups on silicon. Between channels, a change in the insulator's conduction edge over the channel's valence edge was 0.68 eV off (root mean square), where 0.5 was allowed and predicting no change gives 0.70. A change of insulator was 0.69 eV off for electrons, against 0.64, and 0.87 for holes, against 0.92. Without silica, both were about twice as far off as predicting no change. Against internal photoemission, the conduction edges of insulators other than silica lay 0.5 eV too low on silicon, on average, and 0.5 eV too high on germanium. Barriers for holes were 0.7 eV too high on average, and Al₂O₃'s and HfO₂'s on silicon 0.9 to 2.3 eV too high. Nine of the alloy channels weren't compared, SiGe among them. The channel's gap, which the barrier for electrons subtracts, is unchecked, as are the density, the permittivity and the bonds.", "properties": {}}, "caveats": ["The potential feels no long-range field, and it sets where the ions near the interface end up, and so the interface's dipole. Melting eight pairs again in r²SCAN moved their mean barriers by up to 0.7 eV, and the standard errors leave that out.", "A stack has a gap if r²SCAN gives it over 0.3 eV at its one k-point. The others are averaged in, and the mean is unsound if they are the majority.", "By our own rule, a cell is partly crystallised if its cations' strongest Bragg peak is over half a perfect crystal's. Glassy ones have 0.15 to 0.4 of it, and some lie between.", "The hybrid's gaps of these glasses can miss those of real films by about 2 eV either way. Silica's is 9.9 eV against a measured 8.9 (Afanas'ev and Stesmans, 2000)."], "this_stack": {"electron_barrier_ev": 0.103, "hole_barrier_ev": 4.673, "r2scan_gap_at_one_k_point_ev": 0.246}, "mean_of_all_stacks": {"electron_barrier_ev": 0.571, "hole_barrier_ev": 4.204, "percent_with_a_gap": 50.0}, "partly_crystallised": false, "strongest_bragg_peak_of_the_cations": 0.202, "mean_atom_of_the_channel_faces": {"bonds_to_insulator_anions": 2.0, "bonds_to_insulator_cations": 0.0, "bonds_along_the_face": 0.0, "share_with_under_four_bonds": 0.0}, "largest_force_left_ev_angstrom": 0.174, "quench_ps": 14.7, "structure_from_learned_potential": {"lattice_angstrom": [[10.88, 0.0, 0.0], [0.0, 10.88, 0.0], [0.0, 0.0, 32.19]], "sites_fractional": [["Si", 0.0273, 0.0402, 0.4281], ["Si", 0.2271, 0.2533, 0.4181], ["Si", 0.9724, 0.4806, 0.4197], ["Si", 0.2708, 0.7743, 0.4238], ["Si", 0.4857, 0.9722, 0.4274], ["Si", 0.7699, 0.2721, 0.4314], ["Si", 0.5173, 0.5323, 0.4266], ["Si", 0.7248, 0.7378, 0.4206], ["Si", 0.1146, 0.3799, 0.3752], ["Si", 0.3811, 0.1294, 0.3856], ["Si", 0.1231, 0.8838, 0.3846], ["Si", 0.3743, 0.6287, 0.3813], ["Si", 0.6232, 0.3772, 0.3866], ["Si", 0.8713, 0.128, 0.385], ["Si", 0.6177, 0.8754, 0.3783], ["Si", 0.8698, 0.6296, 0.3802], ["Si", 0.9919, 0.246, 0.3373], ["Si", 0.2532, 0.0038, 0.3406], ["Si", 0.0023, 0.7543, 0.3402], ["Si", 0.2507, 0.5036, 0.338], ["Si", 0.5033, 0.2516, 0.3411], ["Si", 0.7508, 0.0021, 0.3399], ["Si", 0.497, 0.7488, 0.3368], ["Si", 0.7466, 0.4979, 0.3394], ["Si", 0.125, 0.125, 0.2957], ["Si", 0.375, 0.375, 0.2957], ["Si", 0.125, 0.625, 0.2957], ["Si", 0.375, 0.875, 0.2957], ["Si", 0.625, 0.125, 0.2957], ["Si", 0.875, 0.375, 0.2957], ["Si", 0.625, 0.625, 0.2957], ["Si", 0.875, 0.875, 0.2957], ["Si", 0.0, 0.0, 0.2535], ["Si", 0.25, 0.25, 0.2535], ["Si", 0.0, 0.5, 0.2535], ["Si", 0.25, 0.75, 0.2535], ["Si", 0.5, 0.0, 0.2535], ["Si", 0.75, 0.25, 0.2535], ["Si", 0.5, 0.5, 0.2535], ["Si", 0.75, 0.75, 0.2535], ["Si", 0.125, 0.375, 0.2112], ["Si", 0.375, 0.125, 0.2112], ["Si", 0.125, 0.875, 0.2112], ["Si", 0.375, 0.625, 0.2112], ["Si", 0.625, 0.375, 0.2112], ["Si", 0.875, 0.125, 0.2112], ["Si", 0.625, 0.875, 0.2112], ["Si", 0.875, 0.625, 0.2112], ["Si", 0.0, 0.25, 0.169], ["Si", 0.25, 0.0, 0.169], ["Si", 0.0, 0.75, 0.169], ["Si", 0.25, 0.5, 0.169], ["Si", 0.5, 0.25, 0.169], ["Si", 0.75, 0.0, 0.169], ["Si", 0.5, 0.75, 0.169], ["Si", 0.75, 0.5, 0.169], ["Si", 0.125, 0.125, 0.1267], ["Si", 0.375, 0.375, 0.1267], ["Si", 0.125, 0.625, 0.1267], ["Si", 0.375, 0.875, 0.1267], ["Si", 0.625, 0.125, 0.1267], ["Si", 0.875, 0.375, 0.1267], ["Si", 0.625, 0.625, 0.1267], ["Si", 0.875, 0.875, 0.1267], ["Si", 0.0023, 0.9957, 0.084], ["Si", 0.2498, 0.2507, 0.0847], ["Si", 0.9959, 0.5, 0.0829], ["Si", 0.2497, 0.7516, 0.0852], ["Si", 0.5022, 0.9996, 0.0856], ["Si", 0.7522, 0.2485, 0.0854], ["Si", 0.5007, 0.5015, 0.0839], ["Si", 0.7533, 0.7452, 0.082], ["Si", 0.1218, 0.3695, 0.0423], ["Si", 0.3786, 0.1271, 0.0445], ["Si", 0.125, 0.8701, 0.041], ["Si", 0.3777, 0.6321, 0.0429], ["Si", 0.6271, 0.3734, 0.0437], ["Si", 0.8795, 0.1234, 0.0434], ["Si", 0.6241, 0.8733, 0.0427], ["Si", 0.8727, 0.6196, 0.0357], ["Si", 0.9813, 0.2602, 0.9981], ["Si", 0.2669, 0.9914, 0.0036], ["Si", 0.0315, 0.7188, 0.9963], ["Si", 0.2369, 0.5144, 0.0058], ["Si", 0.5248, 0.2287, 0.0022], ["Si", 0.7322, 0.0198, 0.004], ["Si", 0.4732, 0.7835, 0.9995], ["Si", 0.7634, 0.4619, 0.9953], ["O", 0.0307, 0.8199, 0.6486], ["O", 0.462, 0.4984, 0.7367], ["O", 0.0316, 0.6154, 0.5589], ["O", 0.9842, 0.7718, 0.9525], ["Ga", 0.2974, 0.2055, 0.7457], ["O", 0.9855, 0.0265, 0.4753], ["O", 0.3944, 0.0677, 0.7532], ["O", 0.222, 0.538, 0.5266], ["O", 0.3671, 0.3108, 0.5264], ["O", 0.797, 0.5683, 0.7812], ["O", 0.3166, 0.4355, 0.9727], ["Ta", 0.6706, 0.8504, 0.7445], ["Ga", 0.7418, 0.4423, 0.811], ["O", 0.2448, 0.1035, 0.8388], ["Ga", 0.9483, 0.9416, 0.521], ["O", 0.0813, 0.559, 0.644], ["Ga", 0.6753, 0.8993, 0.496], ["Ta", 0.0892, 0.9661, 0.6247], ["O", 0.5598, 0.7564, 0.786], ["Ga", 0.8858, 0.7548, 0.6634], ["O", 0.1143, 0.1432, 0.6145], ["Ga", 0.5226, 0.3674, 0.7705], ["O", 0.5594, 0.0154, 0.591], ["O", 0.5135, 0.2615, 0.7219], ["Ga", 0.1934, 0.5784, 0.8567], ["O", 0.7829, 0.862, 0.7913], ["O", 0.139, 0.2047, 0.7692], ["O", 0.0178, 0.542, 0.4641], ["O", 0.3575, 0.1922, 0.6068], ["O", 0.6276, 0.1217, 0.9925], ["O", 0.6782, 0.4414, 0.6995], ["O", 0.6907, 0.3131, 0.7746], ["O", 0.1361, 0.1424, 0.4321], ["O", 0.3376, 0.7305, 0.7256], ["O", 0.2165, 0.7131, 0.4666], ["O", 0.3544, 0.3289, 0.7816], ["O", 0.1076, 0.9753, 0.8981], ["Ga", 0.081, 0.086, 0.7257], ["Ta", 0.2041, 0.2615, 0.6411], ["O", 0.7839, 0.975, 0.9577], ["O", 0.7757, 0.7479, 0.6212], ["Ta", 0.3301, 0.8895, 0.7488], ["O", 0.5067, 0.8938, 0.7242], ["O", 0.8993, 0.6121, 0.6954], ["Ga", 0.1324, 0.1384, 0.9227], ["O", 0.3682, 0.8876, 0.9889], ["O", 0.7797, 0.3836, 0.8622], ["O", 0.8785, 0.3671, 0.9917], ["O", 0.4603, 0.5037, 0.4716], ["Ta", 0.4841, 0.6396, 0.8184], ["Ta", 0.502, 0.3963, 0.6789], ["O", 0.02, 0.9501, 0.5729], ["O", 0.4762, 0.4862, 0.5809], ["O", 0.1273, 0.7307, 0.8683], ["O", 0.8138, 0.857, 0.7054], ["O", 0.6083, 0.9434, 0.8923], ["Ta", 0.3647, 0.3726, 0.9193], ["Ga", 0.762, 0.3034, 0.7196], ["Ga", 0.0195, 0.8235, 0.9014], ["Ga", 0.5312, 0.0825, 0.7174], ["Ga", 0.4871, 0.8267, 0.9063], ["Ta", 0.9017, 0.9791, 0.8067], ["O", 0.2206, 0.3904, 0.5983], ["O", 0.5672, 0.4881, 0.8139], ["O", 0.1787, 0.9453, 0.7333], ["Ga", 0.7618, 0.5671, 0.7266], ["O", 0.5748, 0.3067, 0.6346], ["O", 0.1511, 0.4272, 0.8247], ["O", 0.7955, 0.186, 0.5845], ["O", 0.5162, 0.7785, 0.6181], ["O", 0.6457, 0.693, 0.7145], ["Ga", 0.8701, 0.2454, 0.8705], ["O", 0.2549, 0.2511, 0.9056], ["O", 0.8196, 0.0929, 0.8437], ["O", 0.2472, 0.3531, 0.4536], ["O", 0.0326, 0.2172, 0.8677], ["O", 0.9949, 0.7878, 0.5041], ["Ga", 0.4067, 0.0297, 0.6208], ["Ga", 0.4442, 0.6295, 0.6084], ["Ga", 0.7356, 0.1687, 0.5294], ["O", 0.0642, 0.3351, 0.6655], ["O", 0.6261, 0.633, 0.4359], ["O", 0.6867, 0.0305, 0.735], ["Ta", 0.6669, 0.149, 0.6201], ["O", 0.3107, 0.8574, 0.805], ["Ta", 0.7588, 0.0067, 0.9012], ["O", 0.1375, 0.6136, 0.9863], ["O", 0.5253, 0.7496, 0.954], ["O", 0.2168, 0.0734, 0.9669], ["O", 0.7337, 0.2345, 0.4786], ["Ta", 0.1611, 0.5543, 0.5914], ["O", 0.5061, 0.6952, 0.8701], ["O", 0.7716, 0.8129, 0.4608], ["O", 0.3394, 0.3602, 0.6703], ["O", 0.5894, 0.227, 0.5593], ["O", 0.4992, 0.2828, 0.9557], ["O", 0.3485, 0.9003, 0.8881], ["O", 0.7446, 0.9887, 0.6356], ["O", 0.509, 0.3702, 0.8855], ["Ta", 0.0289, 0.4785, 0.6955], ["O", 0.2633, 0.9457, 0.6261], ["Ta", 0.4486, 0.3163, 0.5746], ["O", 0.2946, 0.5117, 0.8943], ["Ga", 0.2494, 0.4664, 0.7781], ["O", 0.5137, 0.0789, 0.662], ["O", 0.7491, 0.1913, 0.9104], ["Ga", 0.4774, 0.6532, 0.7109], ["O", 0.9313, 0.0623, 0.7574], ["O", 0.9932, 0.0462, 0.6765], ["O", 0.7829, 0.0023, 0.5265], ["O", 0.8773, 0.3764, 0.4363], ["O", 0.3753, 0.8738, 0.4384], ["Ga", 0.3218, 0.4402, 0.4932], ["Ga", 0.8248, 0.0263, 0.6886], ["O", 0.6471, 0.8074, 0.5434], ["Ta", 0.6573, 0.8528, 0.5984], ["O", 0.3122, 0.5993, 0.8103], ["Ga", 0.1472, 0.2478, 0.8267], ["O", 0.8715, 0.8887, 0.8798], ["O", 0.7566, 0.1869, 0.6774], ["O", 0.909, 0.3854, 0.7254], ["O", 0.2219, 0.1664, 0.695], ["O", 0.7023, 0.4636, 0.9494], ["O", 0.4808, 0.5686, 0.661], ["O", 0.0064, 0.207, 0.952], ["Ta", 0.0891, 0.6488, 0.5014], ["O", 0.2838, 0.667, 0.6006], ["Ga", 0.6508, 0.3422, 0.9143], ["O", 0.5603, 0.9952, 0.4706], ["Ta", 0.2227, 0.9416, 0.8515], ["O", 0.0574, 0.9271, 0.8187], ["O", 0.1561, 0.5007, 0.733]]}, "structure_after_r2scan": {"lattice_angstrom": [[10.88, 0.0, 0.0], [0.0, 10.88, 0.0], [0.0, 0.0, 32.19]], "sites_fractional": [["Si", 0.0236, 0.034, 0.4242], ["Si", 0.2233, 0.2443, 0.417], ["Si", 0.9728, 0.4742, 0.4188], ["Si", 0.2709, 0.7714, 0.4224], ["Si", 0.4844, 0.9691, 0.4251], ["Si", 0.7701, 0.268, 0.4276], ["Si", 0.5194, 0.5287, 0.4237], ["Si", 0.7259, 0.733, 0.418], ["Si", 0.1153, 0.3753, 0.3748], ["Si", 0.3812, 0.1274, 0.3855], ["Si", 0.1225, 0.8791, 0.3837], ["Si", 0.3731, 0.6254, 0.3807], ["Si", 0.6239, 0.3746, 0.3851], ["Si", 0.8709, 0.1257, 0.3828], ["Si", 0.618, 0.8729, 0.3774], ["Si", 0.8729, 0.6255, 0.3799], ["Si", 0.9913, 0.2452, 0.3362], ["Si", 0.2529, 0.0022, 0.3403], ["Si", 0.0019, 0.7519, 0.3393], ["Si", 0.2492, 0.5013, 0.3375], ["Si", 0.502, 0.25, 0.3403], ["Si", 0.7494, 0.0003, 0.3387], ["Si", 0.4955, 0.747, 0.3363], ["Si", 0.7473, 0.4966, 0.3388], ["Si", 0.125, 0.125, 0.2957], ["Si", 0.375, 0.375, 0.2957], ["Si", 0.125, 0.625, 0.2957], ["Si", 0.375, 0.875, 0.2957], ["Si", 0.625, 0.125, 0.2957], ["Si", 0.875, 0.375, 0.2957], ["Si", 0.625, 0.625, 0.2957], ["Si", 0.875, 0.875, 0.2957], ["Si", 0.0, 0.0, 0.2535], ["Si", 0.25, 0.25, 0.2535], ["Si", 0.0, 0.5, 0.2535], ["Si", 0.25, 0.75, 0.2535], ["Si", 0.5, 0.0, 0.2535], ["Si", 0.75, 0.25, 0.2535], ["Si", 0.5, 0.5, 0.2535], ["Si", 0.75, 0.75, 0.2535], ["Si", 0.125, 0.375, 0.2112], ["Si", 0.375, 0.125, 0.2112], ["Si", 0.125, 0.875, 0.2112], ["Si", 0.375, 0.625, 0.2112], ["Si", 0.625, 0.375, 0.2112], ["Si", 0.875, 0.125, 0.2112], ["Si", 0.625, 0.875, 0.2112], ["Si", 0.875, 0.625, 0.2112], ["Si", 0.0, 0.25, 0.169], ["Si", 0.25, 0.0, 0.169], ["Si", 0.0, 0.75, 0.169], ["Si", 0.25, 0.5, 0.169], ["Si", 0.5, 0.25, 0.169], ["Si", 0.75, 0.0, 0.169], ["Si", 0.5, 0.75, 0.169], ["Si", 0.75, 0.5, 0.169], ["Si", 0.125, 0.125, 0.1267], ["Si", 0.375, 0.375, 0.1267], ["Si", 0.125, 0.625, 0.1267], ["Si", 0.375, 0.875, 0.1267], ["Si", 0.625, 0.125, 0.1267], ["Si", 0.875, 0.375, 0.1267], ["Si", 0.625, 0.625, 0.1267], ["Si", 0.875, 0.875, 0.1267], ["Si", 0.0051, 0.9931, 0.0835], ["Si", 0.2514, 0.2491, 0.0849], ["Si", 0.9965, 0.4992, 0.0832], ["Si", 0.2506, 0.7517, 0.0835], ["Si", 0.5046, 0.9976, 0.0853], ["Si", 0.7527, 0.2472, 0.0862], ["Si", 0.5012, 0.5011, 0.0838], ["Si", 0.7543, 0.7451, 0.0817], ["Si", 0.1229, 0.3687, 0.0432], ["Si", 0.3789, 0.1235, 0.0444], ["Si", 0.1279, 0.8724, 0.0374], ["Si", 0.3794, 0.6293, 0.0411], ["Si", 0.6299, 0.3726, 0.0441], ["Si", 0.8794, 0.1221, 0.0444], ["Si", 0.6266, 0.8725, 0.041], ["Si", 0.8745, 0.6186, 0.0352], ["Si", 0.9837, 0.2572, 0.0006], ["Si", 0.2764, 0.9915, 0.9997], ["Si", 0.0328, 0.7154, 0.9954], ["Si", 0.235, 0.5115, 0.0053], ["Si", 0.5273, 0.2254, 0.0048], ["Si", 0.735, 0.0223, 0.0033], ["Si", 0.4774, 0.7798, 0.9981], ["Si", 0.7701, 0.4578, 0.9964], ["O", 0.0471, 0.8037, 0.6389], ["O", 0.5065, 0.483, 0.7321], ["O", 0.0536, 0.6101, 0.561], ["O", 0.9814, 0.7631, 0.9506], ["Ga", 0.2929, 0.1932, 0.7528], ["O", 0.9691, 0.0156, 0.4702], ["O", 0.3957, 0.06, 0.7487], ["O", 0.23, 0.5219, 0.5248], ["O", 0.3746, 0.2963, 0.523], ["O", 0.8088, 0.5729, 0.7682], ["O", 0.3059, 0.4259, 0.9707], ["Ta", 0.6896, 0.8324, 0.7406], ["Ga", 0.7797, 0.4428, 0.8008], ["O", 0.2575, 0.0849, 0.8392], ["Ga", 0.9432, 0.9277, 0.5155], ["O", 0.1252, 0.5561, 0.6448], ["Ga", 0.6695, 0.887, 0.492], ["Ta", 0.1005, 0.953, 0.6164], ["O", 0.5795, 0.7263, 0.7795], ["Ga", 0.9012, 0.7442, 0.655], ["O", 0.1301, 0.13, 0.6182], ["Ga", 0.5492, 0.3538, 0.769], ["O", 0.5659, 0.0011, 0.5866], ["O", 0.5528, 0.2462, 0.7189], ["Ga", 0.2176, 0.5839, 0.8569], ["O", 0.8002, 0.8588, 0.7867], ["O", 0.1647, 0.2527, 0.7845], ["O", 0.023, 0.5327, 0.4636], ["O", 0.3647, 0.1777, 0.6057], ["O", 0.6322, 0.125, 0.9892], ["O", 0.7025, 0.4277, 0.6866], ["O", 0.7209, 0.3116, 0.7673], ["O", 0.1344, 0.1324, 0.4321], ["O", 0.358, 0.723, 0.7207], ["O", 0.2183, 0.7091, 0.4661], ["O", 0.3832, 0.3223, 0.7779], ["O", 0.123, 0.9627, 0.8991], ["Ga", 0.0829, 0.0508, 0.7162], ["Ta", 0.2207, 0.2525, 0.6427], ["O", 0.7922, 0.9827, 0.9562], ["O", 0.7962, 0.7414, 0.6113], ["Ta", 0.3418, 0.8771, 0.7467], ["O", 0.5236, 0.8908, 0.7287], ["O", 0.9149, 0.5988, 0.6849], ["Ga", 0.1335, 0.1295, 0.9234], ["O", 0.3746, 0.8841, 0.9854], ["O", 0.8516, 0.3946, 0.8471], ["O", 0.8843, 0.3634, 0.9885], ["O", 0.4637, 0.4929, 0.4686], ["Ta", 0.5078, 0.6177, 0.8167], ["Ta", 0.5193, 0.3789, 0.6778], ["O", 0.0283, 0.954, 0.5654], ["O", 0.4926, 0.4738, 0.5756], ["O", 0.1449, 0.7332, 0.8679], ["O", 0.8275, 0.8386, 0.699], ["O", 0.6234, 0.9382, 0.891], ["Ta", 0.3702, 0.376, 0.9185], ["Ga", 0.7804, 0.2924, 0.7117], ["Ga", 0.0275, 0.8185, 0.9013], ["Ga", 0.5422, 0.0702, 0.715], ["Ga", 0.5089, 0.8129, 0.9044], ["Ta", 0.9181, 0.9742, 0.8058], ["O", 0.2558, 0.3798, 0.5989], ["O", 0.5999, 0.471, 0.8121], ["O", 0.1896, 0.9242, 0.7275], ["Ga", 0.772, 0.558, 0.7142], ["O", 0.5785, 0.2916, 0.6306], ["O", 0.1597, 0.4369, 0.8341], ["O", 0.7987, 0.1789, 0.5781], ["O", 0.5391, 0.7603, 0.6177], ["O", 0.6556, 0.6862, 0.7047], ["Ga", 0.8803, 0.2459, 0.8664], ["O", 0.2555, 0.262, 0.897], ["O", 0.8321, 0.0925, 0.8399], ["O", 0.2381, 0.3413, 0.4541], ["O", 0.0398, 0.1954, 0.8731], ["O", 0.9947, 0.7723, 0.5043], ["Ga", 0.4166, 0.0154, 0.6168], ["Ga", 0.4665, 0.6148, 0.6046], ["Ga", 0.7312, 0.1543, 0.5239], ["O", 0.0788, 0.3376, 0.6575], ["O", 0.6254, 0.6312, 0.4344], ["O", 0.706, 0.0138, 0.7267], ["Ta", 0.6735, 0.1393, 0.614], ["O", 0.3177, 0.8454, 0.802], ["Ta", 0.7704, 0.0089, 0.8997], ["O", 0.1384, 0.6104, 0.9839], ["O", 0.5339, 0.7394, 0.9532], ["O", 0.2486, 0.0782, 0.9603], ["O", 0.7282, 0.2228, 0.4741], ["Ta", 0.1881, 0.5466, 0.5895], ["O", 0.5384, 0.6887, 0.8658], ["O", 0.7749, 0.8069, 0.4587], ["O", 0.3563, 0.3267, 0.6753], ["O", 0.5876, 0.2109, 0.5567], ["O", 0.4979, 0.282, 0.9576], ["O", 0.3688, 0.8802, 0.8846], ["O", 0.7524, 0.9775, 0.6282], ["O", 0.5194, 0.3649, 0.8874], ["Ta", 0.0498, 0.4743, 0.6929], ["O", 0.2737, 0.9298, 0.617], ["Ta", 0.4479, 0.307, 0.5721], ["O", 0.3251, 0.5252, 0.895], ["Ga", 0.2389, 0.4292, 0.7829], ["O", 0.5206, 0.0588, 0.6595], ["O", 0.7533, 0.1976, 0.905], ["Ga", 0.4912, 0.6365, 0.7071], ["O", 0.9608, 0.0573, 0.7568], ["O", 0.9934, 0.0192, 0.6692], ["O", 0.7769, 0.9852, 0.526], ["O", 0.8765, 0.3718, 0.436], ["O", 0.3744, 0.8712, 0.4374], ["Ga", 0.3276, 0.4268, 0.4896], ["Ga", 0.8247, 0.0094, 0.6808], ["O", 0.6381, 0.79, 0.5382], ["Ta", 0.6678, 0.8406, 0.5917], ["O", 0.3373, 0.5801, 0.8089], ["Ga", 0.1747, 0.248, 0.8429], ["O", 0.8858, 0.8934, 0.8769], ["O", 0.7699, 0.1757, 0.6693], ["O", 0.9284, 0.3731, 0.718], ["O", 0.2036, 0.1668, 0.7022], ["O", 0.7047, 0.4586, 0.9504], ["O", 0.4791, 0.5462, 0.6577], ["O", 0.0164, 0.1913, 0.957], ["Ta", 0.0964, 0.6381, 0.5006], ["O", 0.3095, 0.6618, 0.5934], ["Ga", 0.6427, 0.3252, 0.9239], ["O", 0.5589, 0.991, 0.469], ["Ta", 0.2354, 0.9234, 0.8524], ["O", 0.0699, 0.9157, 0.8176], ["O", 0.1666, 0.4867, 0.7347]]}, "definitions": "The barrier for holes is the channel's valence edge less the insulator's, and that for electrons is the insulator's conduction edge less the channel's. By our own rule, the glass's valence edge passes over one filled level for every 20 anions, which in oxides usually puts it 0.2 to 0.7 eV under the highest, and with nitrogen can put it further. Its conduction edge passes over up to as many empty levels that are spread over fewer than ten atoms.", "run_times": ["r²SCAN and HSE06 on the channel's crystal in our DFT code (8 atoms): 26 s on 16 vCPUs (Intel Xeon).", "melt, quench and vibrations of the glass with PET-MAD, 6 runs (110 atoms): 1,133 to 1,298 s each on 4 vCPUs (Intel Xeon).", "r²SCAN relaxation of the glass in our DFT code, 6 runs (110 atoms): 248 to 396 s each on 16 vCPUs (AMD EPYC, Intel Xeon).", "levels of the glass in our DFT code, once with HSE06 and twice with dielectric-dependent PBE0, 6 runs (110 atoms): 344 to 570 s each on 16 vCPUs (AMD EPYC).", "melt and quench of the insulator on the channel with PET-MAD, 10 runs (220 atoms): 1,293 to 3,387 s each on 16 vCPUs (AMD EPYC).", "r²SCAN relaxation of the stack in our DFT code, 10 runs (220 atoms): 102 to 489 s each on 16 vCPUs (AMD EPYC, Intel Xeon)."]}